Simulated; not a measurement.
{"formula": "AgGa2S4", "space_group": "P-42m", "property": "a calculation that gave no result", "of": {"calculation": "the phonons' Boltzmann equation", "settings": {"functional": "r2SCAN", "temperature": 300, "grain": 100}}, "method": {"name": "the phonons' Boltzmann equation, for the crystal as relaxed in r²SCAN", "program": "dft"}, "caution": "The crystal's structure or ground state is in some doubt; see the notes after the results.", "structure": {"cell": {"a": 5.063, "c": 6.052}, "sites": [["Ag", "1a", 0, 0, 0], ["Ga", "2f", 0.5, 0, 0.5], ["S", "4n", 0.2669, 0.2669, 0.2669]], "relaxed_in": "r²SCAN", "starting_structure": "a calculated one from the Alexandria database"}, "ground_state": {"method": "r²SCAN", "program": "dft", "energy_above_hull_meV_per_atom": 98, "magnetic_order": "ferromagnetic", "kind_of_order_is_decided_in_this_method": false}, "notes_on_the_results": {"notes": ["The conductivity isn't settled, since in 11 of the 74 pairs of displaced supercells the electrons settled with other magnetic moments than the crystal's at rest. The supercells have other k-points and another smearing than the ground state, which can change a metal's moments too.", "The remaining notes are on the crystal's structure and ground state.", "The magnetic order is undecided, since no order with opposed spins was tried. DFT often gives a metal weak moments that the real one lacks, so this one's may not be real."]}, "run_times": {"this_calculation": ["Drawing of randomly displaced supercells: 1 s on 4 vCPUs (Intel Xeon).", "r²SCAN single point, 152 runs (spin-polarised): from 19 s (21 atoms, 48 k-points) to 7.8 min (35 atoms, 36 k-points) on 16 vCPUs, summing to 4.4 h.", "Together these used 71 vCPU-hours."]}}